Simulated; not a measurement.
{"material": "amorphous Be₀.₉P₀.₁O₁.₁₅ on 4H-SiC", "family": "amorphous insulators on GaN and silicon carbide", "design": {"channel": "4H-SiC", "host": "Be", "guest": "P", "share": 0.1, "nitrogen": 0}, "what": "one cell of amorphous Be₀.₉P₀.₁O₁.₁₅", "formula": "Be59O74P6", "method": "Quenched from the melt with the learned potential PET-MAD, which also gave the vibrations, and relaxed with its cell in r²SCAN (our DFT code). The gap with vibrations is from one snapshot, so its difference from the gap at rest is noisy. A gap is at Γ. It passes over one filled level for every 20 anions, and up to as many empty ones that are spread over fewer than ten atoms. The optical permittivity is from r²SCAN in VASP.", "check_against_measurements": {"summary": "Barriers for holes were compared with 18 photoemission values from three groups, mostly of simple oxides on GaN. A change of insulator within one group's values was 0.63 eV off, against 1.03 eV for predicting no change, but among the metal oxides alone it was hardly better than predicting no change. Barriers for electrons failed the same check (1.6 eV off, no better than no change), and oxynitrides, the interface's own dipole and the other properties are unchecked.", "properties": {"barrier for holes": {"bar": "missed, with an error in a change of 0.63 eV, where 0.5 was allowed and predicting no change gives 1.03", "least_change_taken_as_resolved": "0.65 eV"}}, "failed": {"barrier for electrons": "an error in a change of 1.63 eV, against a bar of 0.50 and 1.60 for predicting no change"}}, "known_limit": "Against 12 measured cases on GaN and SiC, ten of this method's conduction edges were within about 0.8 eV, as often high as low. MgO's was about 3 eV too low, and that of an oxide of Al and Ti 1.5 eV too high. So a change in the barrier for electrons between insulators was no better than predicting none.", "caveats": ["By our own rule, a cell is partly crystallised if its cations' strongest Bragg peak is over half a perfect crystal's. Glassy ones have 0.15 to 0.4 of it, and some lie between.", "The hybrid's gaps of these glasses can miss those of real films by about 2 eV either way. Silica's is 9.9 eV against a measured 8.9 (Afanas'ev and Stesmans, 2000), and MgO's barriers on GaN are 2.3 eV for holes and 0.1 for electrons, against a measured 1.2 and 2.8 (Supardan and colleagues, 2019)."], "quench_ps": 14.7, "partly_crystallised": false, "density_g_cm3": 2.215, "optical_permittivity_zz": 2.417, "gap_ev": {"r2scan": 5.414, "hse06": 6.559, "dielectric_dependent_pbe0": 8.936, "dielectric_dependent_pbe0_with_vibrations": 8.549}, "cations": {"Be": {"anions_around": 3.407, "median_bond_angstrom": 1.574}, "P": {"anions_around": 4.0, "median_bond_angstrom": 1.523}}, "largest_force_left_ev_angstrom": 0.032, "structure_from_learned_potential": {"lattice_angstrom": [[11.251, 0.0, 0.0], [0.0, 11.251, 0.0], [0.0, 0.0, 11.251]], "sites_fractional": [["O", 0.9143, 0.0582, 0.0608], ["Be", 0.2699, 0.8191, 0.1334], ["O", 0.5588, 0.8199, 0.2831], ["O", 0.896, 0.0144, 0.4693], ["Be", 0.2949, 0.391, 0.4804], ["O", 0.3701, 0.5472, 0.0035], ["Be", 0.4245, 0.1129, 0.297], ["Be", 0.5755, 0.7702, 0.8425], ["Be", 0.2953, 0.6687, 0.2707], ["O", 0.2479, 0.8564, 0.7166], ["Be", 0.9228, 0.3593, 0.1876], ["O", 0.4143, 0.6331, 0.3511], ["O", 0.6474, 0.7041, 0.7216], ["O", 0.7666, 0.5835, 0.2714], ["Be", 0.2519, 0.1547, 0.1322], ["O", 0.1103, 0.0455, 0.7488], ["Be", 0.106, 0.288, 0.1216], ["Be", 0.453, 0.6512, 0.0567], ["Be", 0.3518, 0.1645, 0.7007], ["O", 0.1499, 0.7726, 0.0831], ["Be", 0.0806, 0.3266, 0.3912], ["O", 0.5322, 0.7243, 0.9628], ["Be", 0.5958, 0.8495, 0.4081], ["O", 0.4527, 0.4418, 0.8123], ["Be", 0.7153, 0.2492, 0.1928], ["O", 0.6751, 0.0752, 0.9034], ["P", 0.187, 0.8856, 0.3938], ["O", 0.3932, 0.13, 0.4279], ["Be", 0.8908, 0.3604, 0.5498], ["O", 0.5494, 0.6068, 0.1754], ["O", 0.6139, 0.9224, 0.0797], ["O", 0.0098, 0.1634, 0.601], ["Be", 0.4928, 0.5292, 0.2838], ["P", 0.4796, 0.3224, 0.8692], ["O", 0.5856, 0.2651, 0.1521], ["Be", 0.8952, 0.6243, 0.2794], ["P", 0.345, 0.0323, 0.9923], ["Be", 0.9088, 0.2822, 0.7863], ["Be", 0.7228, 0.397, 0.6828], ["O", 0.3332, 0.9732, 0.8694], ["Be", 0.8413, 0.039, 0.1815], ["Be", 0.153, 0.461, 0.2513], ["O", 0.0315, 0.1967, 0.3827], ["Be", 0.2313, 0.8201, 0.5769], ["Be", 0.9166, 0.1943, 0.0103], ["Be", 0.8719, 0.7356, 0.0935], ["O", 0.4245, 0.3207, 0.9983], ["O", 0.6898, 0.9638, 0.4088], ["O", 0.8447, 0.231, 0.8962], ["O", 0.9464, 0.6031, 0.4043], ["O", 0.3219, 0.948, 0.0946], ["Be", 0.3808, 0.5436, 0.8697], ["O", 0.9613, 0.6703, 0.1724], ["O", 0.9784, 0.297, 0.0789], ["O", 0.1819, 0.5935, 0.2422], ["Be", 0.1962, 0.9424, 0.8177], ["O", 0.8444, 0.3304, 0.6747], ["Be", 0.6842, 0.635, 0.177], ["Be", 0.305, 0.3327, 0.2461], ["Be", 0.3632, 0.0359, 0.5178], ["Be", 0.1673, 0.6136, 0.7883], ["Be", 0.5406, 0.3597, 0.2356], ["O", 0.0222, 0.4015, 0.5111], ["Be", 0.3283, 0.5724, 0.6175], ["O", 0.6015, 0.4334, 0.3349], ["O", 0.3182, 0.7116, 0.5744], ["O", 0.3717, 0.7257, 0.1536], ["O", 0.3928, 0.043, 0.651], ["P", 0.8244, 0.9273, 0.3959], ["O", 0.4698, 0.0914, 0.0106], ["P", 0.76, 0.6266, 0.7151], ["O", 0.7537, 0.126, 0.2346], ["Be", 0.8409, 0.8131, 0.8744], ["Be", 0.5504, 0.7603, 0.6386], ["O", 0.7005, 0.8439, 0.8842], ["O", 0.6325, 0.3863, 0.5844], ["O", 0.0482, 0.26, 0.7902], ["Be", 0.4812, 0.7159, 0.2443], ["O", 0.2148, 0.3776, 0.1366], ["Be", 0.8687, 0.6784, 0.4823], ["O", 0.4154, 0.4206, 0.2168], ["P", 0.1012, 0.1761, 0.698], ["O", 0.2223, 0.3622, 0.361], ["O", 0.2567, 0.134, 0.9964], ["O", 0.4231, 0.2238, 0.7967], ["O", 0.305, 0.615, 0.773], ["O", 0.0852, 0.6853, 0.8697], ["O", 0.2907, 0.9261, 0.4799], ["O", 0.2259, 0.2107, 0.6602], ["O", 0.8141, 0.3928, 0.4361], ["O", 0.4639, 0.5638, 0.5803], ["Be", 0.4839, 0.2302, 0.4613], ["O", 0.8095, 0.6193, 0.5911], ["Be", 0.0984, 0.6772, 0.1684], ["O", 0.4684, 0.8149, 0.7406], ["Be", 0.9774, 0.1202, 0.4782], ["Be", 0.7104, 0.2062, 0.8902], ["Be", 0.7416, 0.452, 0.3041], ["O", 0.6144, 0.2152, 0.417], ["O", 0.8603, 0.6903, 0.7929], ["O", 0.132, 0.1665, 0.1813], ["O", 0.7905, 0.361, 0.2055], ["Be", 0.6459, 0.7981, 0.0188], ["O", 0.016, 0.4121, 0.2826], ["O", 0.5341, 0.0477, 0.2641], ["O", 0.3636, 0.1978, 0.2005], ["O", 0.068, 0.5587, 0.7032], ["O", 0.2384, 0.4782, 0.569], ["Be", 0.5646, 0.9299, 0.2047], ["Be", 0.4385, 0.6725, 0.4891], ["O", 0.6144, 0.3026, 0.8745], ["Be", 0.3401, 0.7429, 0.7155], ["O", 0.126, 0.9904, 0.3376], ["Be", 0.6713, 0.3433, 0.4552], ["O", 0.9244, 0.815, 0.9937], ["Be", 0.0776, 0.7838, 0.9668], ["Be", 0.9692, 0.9475, 0.0008], ["Be", 0.7471, 0.9719, 0.8585], ["O", 0.0867, 0.9226, 0.9108], ["O", 0.1166, 0.8169, 0.4875], ["O", 0.8632, 0.9283, 0.2644], ["Be", 0.4699, 0.2191, 0.0936], ["Be", 0.648, 0.0995, 0.334], ["Be", 0.9453, 0.4667, 0.4041], ["O", 0.5406, 0.7782, 0.5083], ["Be", 0.0058, 0.9757, 0.8086], ["O", 0.4219, 0.3442, 0.5054], ["Be", 0.5074, 0.4368, 0.5657], ["Be", 0.383, 0.9322, 0.7342], ["Be", 0.0942, 0.1158, 0.2969], ["O", 0.8764, 0.9489, 0.8161], ["Be", 0.1055, 0.4825, 0.5943], ["Be", 0.9914, 0.6379, 0.7848], ["O", 0.7348, 0.5072, 0.7688], ["Be", 0.5948, 0.0274, 0.0018], ["Be", 0.3523, 0.4339, 0.0789], ["O", 0.8296, 0.8029, 0.4467], ["O", 0.7389, 0.7193, 0.0876], ["O", 0.2411, 0.8095, 0.2956]]}, "structure_after_r2scan": {"lattice_angstrom": [[11.102, -0.062, -0.042], [-0.062, 11.467, 0.001], [-0.042, 0.001, 11.195]], "sites_fractional": [["O", 0.9143, 0.0582, 0.0571], ["Be", 0.2725, 0.8181, 0.1329], ["O", 0.5576, 0.8204, 0.2813], ["O", 0.9043, 0.007, 0.4675], ["Be", 0.2957, 0.3902, 0.4841], ["O", 0.3708, 0.5442, 0.0034], ["Be", 0.4237, 0.1143, 0.2981], ["Be", 0.5745, 0.7713, 0.8437], ["Be", 0.2956, 0.6676, 0.2699], ["O", 0.2493, 0.8569, 0.7146], ["Be", 0.921, 0.3578, 0.1877], ["O", 0.4156, 0.632, 0.3508], ["O", 0.645, 0.7048, 0.723], ["O", 0.7688, 0.5792, 0.268], ["Be", 0.248, 0.1527, 0.135], ["O", 0.1093, 0.0443, 0.7452], ["Be", 0.1037, 0.2878, 0.1235], ["Be", 0.4519, 0.6496, 0.0564], ["Be", 0.3474, 0.1638, 0.6966], ["O", 0.1506, 0.7733, 0.0817], ["Be", 0.0823, 0.3256, 0.3942], ["O", 0.5299, 0.7237, 0.9626], ["Be", 0.598, 0.8487, 0.4065], ["O", 0.449, 0.4387, 0.8117], ["Be", 0.7142, 0.2479, 0.1943], ["O", 0.6715, 0.073, 0.8995], ["P", 0.1927, 0.8876, 0.3917], ["O", 0.3932, 0.1313, 0.4298], ["Be", 0.8933, 0.3606, 0.5537], ["O", 0.5497, 0.6062, 0.1757], ["O", 0.609, 0.924, 0.0784], ["O", 0.9951, 0.1635, 0.6076], ["Be", 0.4934, 0.5286, 0.2839], ["P", 0.4734, 0.3206, 0.8684], ["O", 0.5831, 0.2651, 0.1542], ["Be", 0.8979, 0.6227, 0.28], ["P", 0.3439, 0.0303, 0.9944], ["Be", 0.9099, 0.2816, 0.7894], ["Be", 0.7247, 0.4015, 0.6862], ["O", 0.3335, 0.9746, 0.8696], ["Be", 0.8411, 0.0405, 0.1785], ["Be", 0.1513, 0.462, 0.2489], ["O", 0.0355, 0.1954, 0.39], ["Be", 0.2355, 0.8194, 0.5745], ["Be", 0.9152, 0.1923, 0.0091], ["Be", 0.872, 0.7411, 0.0958], ["O", 0.4193, 0.3192, 0.9984], ["O", 0.6934, 0.9613, 0.408], ["O", 0.8411, 0.2293, 0.8958], ["O", 0.9483, 0.5997, 0.4063], ["O", 0.3267, 0.9439, 0.0947], ["Be", 0.3825, 0.5422, 0.869], ["O", 0.9615, 0.6744, 0.1738], ["O", 0.9752, 0.2956, 0.0786], ["O", 0.1811, 0.5924, 0.24], ["Be", 0.1969, 0.942, 0.815], ["O", 0.8474, 0.3375, 0.6805], ["Be", 0.6856, 0.6347, 0.1761], ["Be", 0.3034, 0.3328, 0.2474], ["Be", 0.3666, 0.0354, 0.5174], ["Be", 0.169, 0.6168, 0.7886], ["Be", 0.5406, 0.3618, 0.2341], ["O", 0.0251, 0.401, 0.5135], ["Be", 0.3316, 0.5736, 0.6174], ["O", 0.6007, 0.4338, 0.3354], ["O", 0.3209, 0.7111, 0.5751], ["O", 0.3717, 0.7236, 0.153], ["O", 0.3932, 0.0445, 0.6518], ["P", 0.8286, 0.9246, 0.3916], ["O", 0.4683, 0.0937, 0.012], ["P", 0.7583, 0.6296, 0.7141], ["O", 0.7543, 0.1266, 0.2332], ["Be", 0.8398, 0.815, 0.8734], ["Be", 0.5538, 0.7682, 0.6391], ["O", 0.6987, 0.8452, 0.8851], ["O", 0.6343, 0.3857, 0.5864], ["O", 0.0506, 0.2542, 0.795], ["Be", 0.4828, 0.7142, 0.2439], ["O", 0.2119, 0.3779, 0.1377], ["Be", 0.8697, 0.678, 0.4796], ["O", 0.4147, 0.4204, 0.2159], ["P", 0.0966, 0.1734, 0.6979], ["O", 0.2235, 0.3617, 0.3637], ["O", 0.2505, 0.1253, 0.0007], ["O", 0.4117, 0.2246, 0.7973], ["O", 0.3086, 0.6182, 0.7744], ["O", 0.0866, 0.6884, 0.8685], ["O", 0.3015, 0.9226, 0.4765], ["O", 0.2202, 0.2067, 0.6513], ["O", 0.8156, 0.3915, 0.4389], ["O", 0.4667, 0.5618, 0.5776], ["Be", 0.4847, 0.2306, 0.4638], ["O", 0.8052, 0.6249, 0.5889], ["Be", 0.0994, 0.679, 0.1675], ["O", 0.4708, 0.8204, 0.7403], ["Be", 0.975, 0.1192, 0.4817], ["Be", 0.7053, 0.2029, 0.8866], ["Be", 0.7404, 0.4512, 0.3022], ["O", 0.6168, 0.2152, 0.4185], ["O", 0.8601, 0.6933, 0.7921], ["O", 0.1284, 0.1699, 0.1852], ["O", 0.7882, 0.3591, 0.2078], ["Be", 0.6428, 0.8007, 0.0213], ["O", 0.0152, 0.4103, 0.2836], ["O", 0.5319, 0.0459, 0.2665], ["O", 0.3615, 0.1985, 0.202], ["O", 0.068, 0.5619, 0.7027], ["O", 0.2413, 0.4785, 0.5717], ["Be", 0.56, 0.9304, 0.2045], ["Be", 0.4434, 0.6702, 0.4887], ["O", 0.6094, 0.2986, 0.873], ["Be", 0.3419, 0.745, 0.7161], ["O", 0.1382, 0.9938, 0.3346], ["Be", 0.6744, 0.342, 0.458], ["O", 0.9244, 0.8174, 0.9937], ["Be", 0.0771, 0.7855, 0.9652], ["Be", 0.9699, 0.9484, 0.9999], ["Be", 0.7447, 0.9714, 0.8559], ["O", 0.0875, 0.9218, 0.9079], ["O", 0.1185, 0.8236, 0.4862], ["O", 0.8647, 0.9314, 0.2592], ["Be", 0.4667, 0.2196, 0.0941], ["Be", 0.6484, 0.1003, 0.3342], ["Be", 0.9456, 0.4652, 0.4061], ["O", 0.5456, 0.777, 0.5077], ["Be", 0.005, 0.9737, 0.8054], ["O", 0.4227, 0.342, 0.5085], ["Be", 0.5087, 0.4365, 0.5665], ["Be", 0.3848, 0.9349, 0.7344], ["Be", 0.0974, 0.1172, 0.3025], ["O", 0.8742, 0.9474, 0.8127], ["Be", 0.1071, 0.4838, 0.5961], ["Be", 0.9914, 0.6406, 0.7836], ["O", 0.7338, 0.5124, 0.7686], ["Be", 0.5924, 0.0277, 0.0006], ["Be", 0.3515, 0.4327, 0.0782], ["O", 0.8347, 0.8, 0.436], ["O", 0.7373, 0.725, 0.0915], ["O", 0.2402, 0.808, 0.2943]]}, "run_times": ["r²SCAN and HSE06 on the channel's crystal in our DFT code (8 atoms): 8 s on 16 vCPUs (Intel Xeon).", "melt, quench and vibrations of the glass with PET-MAD, 6 runs (139 atoms): 3,218 to 3,987 s each on 4 vCPUs (AMD EPYC).", "r²SCAN relaxation of the glass in our DFT code, 6 runs (139 atoms): 128 to 317 s each on 16 vCPUs (Intel Xeon).", "levels of the glass in our DFT code, once with HSE06 and twice with dielectric-dependent PBE0, 6 runs (139 atoms): 158 to 400 s each on 16 vCPUs (AMD EPYC, Intel Xeon).", "melt and quench of the insulator on the channel with PET-MAD, 10 runs (313 atoms): 1,181 to 5,265 s each on 16 vCPUs (AMD EPYC, Intel Xeon).", "r²SCAN relaxation of the stack in our DFT code, 10 runs (409 atoms): 209 to 501 s each on 16 vCPUs (Intel Xeon)."]}